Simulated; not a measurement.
{"formula": "ScAlSn", "space_group": "Cmcm", "property": "orbital make-up of the electronic states", "method": {"name": "r²SCAN, with Löwdin's projections of the states", "program": "our DFT code", "known_error": "In our tests on 61 crystals, our DFT code and VASP agreed within 0.05 eV on a centre and 1 point on a share nine times in ten, but another choice of orbitals often changes a share by 10 to 60% of itself, and typically moves a centre by 0.1 eV, or by 0.3 for an early metal's d and 0.7 for a metal's p."}, "notes": ["Our DFT code projects the states on free atoms' orbitals, made orthogonal by Löwdin's method, and our own script averages over energy, so counts and shares are approximate.", "A shell's centre is the mean energy of the middle 80% of its filled states, over all its element's atoms, and its marks are the means around their 10% and 90% points. Its count includes its share of the bonds, so a formally empty shell has one too.", "Energies are from the Fermi level, and states are counted down to −17 eV. A shell may have gaps between its marks, so its centre is a mean and needn't be a level. Weight in a distant band can pull a mark far out, and the centre too.", "Densities of states are of both spins, and are converged to about 5%, except beside narrow peaks and in dips. Those at the Fermi level are averaged over about 0.1 eV, so beside a steep edge they take in its tail.", "The rest of the states lies in shells that aren't named, such as most elements' outer s, or in no orbital, as between the atoms. Most metals' empty p shells aren't projected on, so their neighbours' counts and shares take in part of that weight.", "The d shell of Sc is wide enough to take in part of the neighbours' states, so its weight in the filled states and at the Fermi level can be too high.", "These states are calculated without spin–orbit coupling, which would split Sn 5p."], "values": {"filled_shells": {"Sc 3d": {"electrons_per_atom": 1.9, "centre_eV": -1.8, "lower_mark_eV": -5.4, "upper_mark_eV": -0.3}, "Al 3p": {"electrons_per_atom": 2.2, "centre_eV": -3.8, "lower_mark_eV": -8.8, "upper_mark_eV": -1.1}, "Sn 5s": {"electrons_per_atom": 1.3, "centre_eV": -7.66, "lower_mark_eV": -9.8, "upper_mark_eV": -3.5}, "Sn 5p": {"electrons_per_atom": 3.0, "centre_eV": -2.88, "lower_mark_eV": -6.1, "upper_mark_eV": -0.7}}, "states_at_the_fermi_level_per_eV_per_atom": 0.38, "mean_states_per_eV_per_atom_in_ranges_from_the_fermi_level": {"−1.5 to 0 eV": 0.52, "−0.3 to 0 eV": 0.43, "0 to 0.3 eV": 0.31, "0 to 1.5 eV": 0.55}, "shares_at_the_fermi_level_percent": {"Sc 3d": 47, "Sn 5p": 29, "Al 3p": 10, "Sn 5s": 1, "the rest": 13}, "states_at_the_fermi_level_per_eV_per_atom_of_its_element": {"Sc 3d": 0.53, "Al 3p": 0.11, "Sn 5s": 0.011, "Sn 5p": 0.33}}, "structure": {"cell": {"a": 4.106, "b": 10.668, "c": 5.803}, "sites": [["Sc", "4c", 0, 0.3362, 0.25], ["Al", "4a", 0, 0, 0], ["Sn", "4c", 0, 0.6324, 0.25]], "relaxed_in": "r²SCAN", "starting_structure": "a calculated one from the Alexandria database"}, "ground_state": {"method": "r²SCAN", "program": "our DFT code", "energy_above_hull_meV_per_atom": 103, "magnetic_order": "none"}, "notes_on_the_results": {"notes": ["Within 1.5 eV of the Fermi level the density of states, per eV and atom and averaged over about 0.1 eV, is highest (1.09) at the upper end of that range. Within 1.5 eV of the Fermi level it is lowest (0.28) at +0.30 eV."]}, "run_times": {"this_property": ["Our DFT code, r²SCAN single point with density of states (6 atoms, 486 k-points, 3,468-point k-mesh for the density of states): 22 s on 16 vCPUs (Intel Xeon)."]}}